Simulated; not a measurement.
{"formula": "ZnIn4P4S", "space_group": "R3m", "property": "second-order optical susceptibility", "method": {"name": "r²SCAN perturbation theory to third order, for the electrons at low frequency with the ions held, on the structure from r²SCAN+rVV10", "program": "The DFT code, with our own scripts for the figures over directions", "known_error": "In our tests on CdTe, ZnGeP₂, GaAs and ZnO, whose gaps in r²SCAN are under 1.5 eV, the largest entries were 1.2, 1.2, 1.35 and 3.2 times those measured with infrared light (ZnO's by Zu et al., arXiv:2304.14532), and a smaller entry was far rougher."}, "notes": ["The response has local fields but no excitons, and keeps r²SCAN's own gap, which is about 1.0 eV on its k-mesh, though a mesh can miss the band edges.", "d is half of χ⁽²⁾, in Voigt's notation with x along a and z along c. Symmetry, and Kleinman's at low frequency, gives the entries that aren't listed, and all change sign in the inverted crystal.", "A powder's d is Kurtz and Perry's root mean square over orientations, which ignores phase matching. The largest d is a size, without its sign."], "caution": "The crystal's structure or ground state is in some doubt; see the notes after the results.", "values": {"powder_d_pm_per_V": 45.2, "largest_d_with_pump_and_harmonic_polarised_alike_pm_per_V": 72.1, "light_polarised_for_that_d": "along c", "d_pm_per_V": {"d33": 72.1, "d22": -44.3, "d31": -25.4}, "refractive_indices_for_light_polarised": {"across c": 2.961, "along c": 2.924}, "miller_ratio_pm_per_V": 0.099}, "structure": {"cell": {"a": 4.113, "c": 50.026}, "sites": [["Zn", "3a", 0, 0, 0], ["In", "3a", 0, 0, 0.2001], ["In", "3a", 0, 0, 0.3966], ["In", "3a", 0, 0, 0.6015], ["In", "3a", 0, 0, 0.7983], ["P", "3a", 0, 0, 0.0461], ["P", "3a", 0, 0, 0.2513], ["P", "3a", 0, 0, 0.4478], ["P", "3a", 0, 0, 0.8495], ["S", "3a", 0, 0, 0.6516]], "relaxed_in": "r²SCAN+rVV10", "starting_structure": "a calculated one, made by putting other elements into a structure from the Materials Project or the Crystallography Open Database and relaxing it with the learned potential PET-OMat"}, "ground_state": {"method": "r²SCAN+rVV10", "program": "dft", "energy_above_hull_meV_per_atom": 38, "magnetic_order": "none"}, "notes_on_the_results": {"notes": ["Miller's ratio is the powder's d over the cube of the mean linear susceptibility. The run bounds its own numerical error at 0.01 pm/V in an entry of d.", "The remaining notes are on the crystal's structure and ground state.", "At its size, the gap in r²SCAN+rVV10 is typically 20 to 40% too narrow, by our tests, and can be under half the real one."]}, "run_times": {"this_property": ["r²SCAN DFPT Raman tensors and χ⁽²⁾ with their ground state (10 atoms, 49 k-points, 784-point k-mesh for the density and further k-points of its own for the field's response): 15 min on 16 vCPUs (AMD EPYC)."]}}